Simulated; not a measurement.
{"formula": "Fe2PoCl8", "space_group": "C2/m", "property": "effective masses", "method": {"name": "r²SCAN+U+rVV10 without spin–orbit coupling or phonons, as the bare bands' conductivity masses, averaged over each edge's carriers at 300 K", "program": "The DFT code and BoltzTraP2 26.3.1"}, "notes": ["A carrier's mass is the harmonic mean over directions.", "The distance to the next band is the least at one k-point, among the states within 0.1 eV of the edge.", "The moments are held in their order, which a real crystal may have lost at 300 K. Another order, even of nearly the same energy, can halve or double a heavy mass.", "Values are capped at 50 mₑ. A heavier mass is only rough, and the interpolation's noise can make it far too light.", "These masses can depend strongly on the U, and with the same U two codes differed by a quarter in one of our tests. Real carriers in such a crystal may hop as small polarons, which are left out.", "The remaining notes are on the crystal's structure and ground state.", "Nearly all the compounds of Po from which the hull is built are copies of like elements' compounds, so a missing competing phase is likelier than usual.", "Without spin–orbit coupling, the gap in r²SCAN+U+rVV10 of a compound of Pb, Bi or Po can be far wider than the real one, as it is in PbTe and Bi₂Te₃.", "With spin–orbit coupling a gap in r²SCAN+U+rVV10 is usually too narrow, so it needn't be nearer the real one than the gap without.", "r²SCAN+U+rVV10 can choose the wrong magnetic order, or give one to a crystal that really has none."], "caution": "Some of these results are doubtful; see the notes after them.", "structure": {"cell": {"a": 13.237, "b": 7.198, "c": 6.238, "beta": 91.51}, "sites": [["Fe", "4i", 0.1842, 0, 0.5892], ["Po", "2a", 0, 0, 0], ["Cl", "4i", 0.1748, 0, 0.2144], ["Cl", "4i", 0.34, 0, 0.7143], ["Cl", "8j", 0.0799, 0.2405, 0.7391]], "relaxed_in": "r²SCAN+U+rVV10 (U = 2.5 eV on Fe)", "starting_structure": "a guess, made by putting other elements into another crystal's structure, with its cell estimated from like compounds, by learned potentials and a fit to DFT's volumes"}, "values": {"electron_mass_mₑ": 1.6, "electron_masses_by_direction_mₑ": {"at 14° from the normal to the bc plane": 1.0, "at 14° from c": 2.1, "along b": 2.8}, "electron_density_of_states_mass_mₑ": 1.6, "effective_density_of_conduction_states_at_300_K_per_cm3": 5e+19, "distance_to_the_next_conduction_band_of_its_spin_eV": 0.24, "hole_mass_mₑ": 7.7, "hole_masses_by_direction_mₑ": {"at 4° from c": 3.6, "along b": 11, "at 4° from the normal to the bc plane": "over 50"}, "hole_density_of_states_mass_mₑ": 9.1, "effective_density_of_valence_states_at_300_K_per_cm3": 6.9e+20, "distance_to_the_next_valence_band_of_its_spin_eV": 0.1}, "ground_state": {"method": "r²SCAN+U+rVV10", "program": "dft", "energy_above_hull_meV_per_atom": 120, "magnetic_order": "antiferromagnetic"}, "notes_on_the_results": {"notes": ["Spin–orbit coupling, which is left out, takes much of r²SCAN+U+rVV10's gap, so the real masses may be far from these, and even several times lighter.", "Holes: 3.61 mₑ at 4° from c, 10.7 along b and 56 at 4° from the normal to the bc plane, with a harmonic mean of 7.73. Their density-of-states mass, with all bands and valleys, is 9.07 mₑ. At the edge's own wavevector, the next band of its spin lies 0.29 eV lower. Among the states within 0.1 eV of the edge, that vertical distance falls to about 0.10 eV.", "The magnetic cell is twice as large as the crystal's primitive cell. That folds the bands, so the next band can be the same one, brought from another wavevector.", "The remaining notes are on the crystal's structure and ground state.", "The crystal's relaxation moved far from the starting structure."], "on_the_method": {"known_error": "We have no test on magnets or on bands as narrow as its holes', whose masses depend strongly on the functional and the U, and whose real carriers often hop as small polarons."}}, "run_times": {"this_property": ["r²SCAN+U+rVV10 single point with band energies, 5 runs (22 atoms, 72 k-points, spin-polarised): from 68 s (bands at 127 k-points) to 14 min (bands at 320 k-points) on 16 vCPUs, summing to 24 min.", "BoltzTraP2, band interpolation and Boltzmann transport (22 atoms, 12 bands, 342 irreducible k-points): 7 s on 4 vCPUs (AMD EPYC).", "Together these used 6.5 vCPU-hours."]}}